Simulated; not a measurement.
{"formula": "TiNb2Se4S2", "space_group": "R3m", "property": "relaxed structure and formation energy", "method": {"name": "r²SCAN+rVV10", "program": "dft", "known_error": "On layered crystals in our tests, it missed measured formation enthalpies by 0.08 eV per atom and volumes by 1.9% on average. Its competing phases and elements may have used any of our builds. Put on one zero, their energies agreed within 0.13 meV per atom in nine of ten, but about one magnetic run in fifty ended in another state."}, "notes": ["A learned potential took the relaxation's first steps, and DFT finished it. No distortion of lower symmetry was looked for, except any that an order of spins or orbitals brings, so the crystal may be unstable against one.", "The hull is built from a list of measured and predicted phases of these elements, in the same method. Most of those were relaxed by a learned potential and then loosely by DFT, which in a few left the potential's cell as it was.", "In our tests the cohesive energies of 22 transition metals missed by 0.4 eV per atom on average, and a compound carries its elements' errors in proportion.", "The states at the Fermi level are averaged over about 0.1 eV.", "A label such as Nb1 counts that element's sites, in the structure's order.", "Our list of phases has no other structure of this formula, so none was compared.", "r²SCAN+rVV10 can give a metal moments that are too large, or that the real one lacks, and can choose the wrong order."], "caution": "Some of these results are doubtful; see the notes after them.", "values": {"formation_energy_eV_per_atom": -1.113, "energy_above_hull_meV_per_atom": 83, "cohesive_energy_eV_per_atom": 5.05, "band_gap_eV": 0.0, "states_at_fermi_level_per_eV_per_atom": 0.32, "unenhanced_sommerfeld_coefficient_mJ_per_K2_per_mol_of_atoms": 0.75, "density_g_per_cm3": 5.26, "volume_Å3_per_atom": 21.51, "magnetic_order": "ferromagnetic", "kind_of_order_is_decided_in_this_method": false, "net_moment_μB_per_formula_unit": 1.75, "dimensions_of_bonding": 2, "is_polar": true, "nearest_neighbours_Å": {"Ti–S": 2.47, "Nb–Se": 2.6}, "neighbours": {"Ti": "6 S at 2.47 Å and 6 Ti at 3.43 Å [TiS₆ trigonal prism]", "Nb1 and Nb2": "6 Se at 2.60 Å and 6 Nb at 3.43 Å [NbSe₆ trigonal prism]", "Se1, Se2, Se3 and Se4": "3 Nb at 2.60 Å", "S1 and S2": "3 Ti at 2.47 Å"}, "lowest_mixture_of_other_formulas": [{"formula": "TiNb4S8", "space_group": "P6_3/mmc", "share_of_atoms": 0.361, "formation_energy_eV_per_atom": -1.45, "structure_is_from": "the Materials Project"}, {"formula": "TiSe2", "space_group": "P-3m1", "share_of_atoms": 0.25, "formation_energy_eV_per_atom": -1.304, "structure_is_from": "the Materials Project"}, {"formula": "NbSe3", "space_group": "P2_1/m", "share_of_atoms": 0.222, "formation_energy_eV_per_atom": -0.801, "structure_is_from": "the Materials Project"}, {"formula": "NbSe2", "space_group": "P6_3/mmc", "share_of_atoms": 0.167, "formation_energy_eV_per_atom": -1.009, "structure_is_from": "the Materials Project"}], "energy_above_that_mixture_meV_per_atom": 83}, "structure": {"cell": {"a": 3.43, "c": 56.978}, "sites": [["Ti", "3a", 0, 0, 0], ["Nb", "3a", 0, 0, 0.224], ["Nb", "3a", 0, 0, 0.7757], ["Se", "3a", 0, 0, 0.0796], ["Se", "3a", 0, 0, 0.1386], ["Se", "3a", 0, 0, 0.8611], ["Se", "3a", 0, 0, 0.9201], ["S", "3a", 0, 0, 0.3076], ["S", "3a", 0, 0, 0.3593]], "relaxed_in": "r²SCAN+rVV10", "before_relaxation": {"source": "a calculated one from the Alexandria database", "space_group": "P3m1", "cell": {"a": 3.439, "c": 21.141}, "sites": [["Ti", "1a", 0, 0, 0], ["Nb", "1a", 0, 0, 0.3451], ["Nb", "1b", "1/3", "2/3", 0.6811], ["Se", "1a", 0, 0, 0.6006], ["Se", "1a", 0, 0, 0.7614], ["Se", "1b", "1/3", "2/3", 0.2648], ["Se", "1b", "1/3", "2/3", 0.4256], ["S", "1b", "1/3", "2/3", 0.0701], ["S", "1b", "1/3", "2/3", 0.9296]]}}, "notes_on_the_results": {"notes": ["The crystal's relaxation began in space group P3m1 with 9 atoms in the primitive cell, and didn't keep that symmetry.", "Through its 6 S, Ti shares edges with 6 Ti. Through its 6 Se, each Nb shares edges with 6 Nb.", "The strongest bonds, judged by their lengths, form layers, and the shortest contact between those is Se–S at 3.64 Å.", "The formation energy is relative to ω-Ti (lower in r²SCAN+rVV10 than its usual form), bcc Nb, trigonal Se and orthorhombic S₈.", "The magnetic order is undecided, since the lowest states are too close to rank with confidence."]}, "run_times": {"relaxation_and_ground_state": ["The learned potential PET-MAD, first guess at the structure, which DFT may not use (9 atoms): 10 s on 4 vCPUs (Intel Xeon).", "r²SCAN+rVV10 single point, 2 runs (9 atoms): 12 s (288 k-points, light settings) and 17 s (98 k-points, spin-polarised) on 4 vCPUs (AMD EPYC).", "r²SCAN+rVV10 single point, 28 runs (spin-polarised): from 8 s (9 atoms, 288 k-points, light settings) to 2.1 min (36 atoms, 144 k-points, light settings) on 16 vCPUs, summing to 20 min.", "r²SCAN+rVV10 relaxation, 22 runs (spin-polarised): from 19 s (18 atoms, 121 k-points, 2 steps) to 6.5 min (36 atoms, 75 k-points, 11 steps) on 16 vCPUs, summing to 37 min.", "r²SCAN+rVV10 single point with band energies, 3 runs (9 atoms, 480 k-points, spin-polarised): from 36 s (bands at 45 k-points) to 54 s (bands at 341 k-points) on 16 vCPUs (AMD EPYC), summing to 2.1 min.", "Together these used 16 vCPU-hours."]}}